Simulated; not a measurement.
{"formula": "MgS", "space_group": "Fm-3m", "property": "barrier to an ion's migration", "of": {"ion": "Mg", "charge": 2, "mechanism": "interstitial", "path": "the easiest"}, "method": {"name": "HSE06 in a supercell, on paths from nudged elastic bands in the learned potential PET-MAD", "program": "The DFT code, with UPET 0.3.1 and ASE 3.30 for the paths", "known_error": "In our tests on 21 barriers of charged defects in insulators, nearly all of them vacancies, HSE06 missed the measured one by 0.16 eV on average and was too low in 17, where r²SCAN missed by 0.13 eV."}, "notes": ["The barrier is the least energy, above the lowest form of one isolated interstitial, at which the hops that were found join into an endless path. The energy to make the interstitial, its binding to other defects, and zero-point motion are left out.", "The supercell has 54 atoms and repeats every 11.0 Å, with the crystal's lattice held. The interstitial is made by adding Mg²⁺, against a uniform background charge, so no polaron goes with it. The lattice is r²SCAN's, and HSE06's own could give another barrier. The potential has no notion of charge, so its own energies may be those of another charge.", "The potential's own values and the hops' lengths come from structures that the learned potential PET-MAD relaxed and DFT didn't. The potential was trained on r²SCAN, and has no notion of charge.", "HSE06 samples the supercell's whole zone with one special k-point.", "Within one search, any second potential only recalculates the energies, with no atom moved, and its figures aren't given here.", "Fixed settings of the search for hops, unless a run says otherwise: BFGS relaxes the defect's forms to 0.015 eV/Å or for 150 steps, whichever comes first. A band starts with 5 to 9 images between its ends, and has springs of 1 eV/Å² and the improved tangent. FIRE moves it to 0.3 eV/Å or for 25 steps, and then, with its top image climbing and looser limits for the others, to 0.04 eV/Å or for 80 steps. A band that passes a resting place is split there. A top image that hasn't settled is then moved on its own, by BFGS. A hop is given up if its ends relax to other places, if over 0.12 eV/Å is left on its top image, or if an atom jumps over 2.2 Å between images. In a larger cell BFGS relaxes each form and saddle to 0.01 eV/Å or for 110 steps, with a saddle kept from moving along its band. Any band still running 120 minutes into the search is stopped, and so is any relaxation at 180 minutes.", "Fixed settings of DFT's correction of a hop: it takes up to 10 quasi-Newton steps, which start from the potential's force constants and move no atom over 0.2 Å. They end once the next is predicted to change the energy by under 0.02 eV, or 0.06 after the last that is allowed, and that change is added. A saddle whose first forces reach 0.15 eV/Å (rms) is also tested by a step off it, if any step is left. HSE06 takes its own such steps after the semilocal functional's, from that one's geometry and force constants wherever it has settled the cell.", "The remaining notes are on the crystal's structure and ground state.", "The gap in r²SCAN is typically 20 to 30% too narrow, by our tests."], "caution": "Some of these results are doubtful; see the notes after them.", "structure": {"cell": {"a": 5.204}, "sites": [["Mg", "4a", 0, 0, 0], ["S", "4b", 0.5, 0.5, 0.5]], "relaxed_in": "r²SCAN", "starting_structure": "a measured one from the Crystallography Open Database"}, "values": {"barrier_eV": 0.51, "path_crosses_the_crystal": "in all three directions", "hops_calculated_in_DFT": [{"between": "two like interstitial sites", "atoms_move_by_Å": [2.25, 2.25], "saddle_above_the_lowest_form_eV": 0.51}], "neighbours_of_the_ion_that_moves_farthest": {"at_the_limiting_saddle": "3 S at 2.28 Å, 1 more S at 2.80 Å and 4 Mg at 2.85 to 2.96 Å", "nearest_other_atom_there": "S at 3.76 Å", "nearest_S_there_had_they_not_moved": "2.12 Å"}, "by_the_learned_potential_alone": {"barrier_without_size_correction_eV": null, "energies_along_the_limiting_hop_without_size_correction_eV": [0.0, 0.15, 0.46, 0.63, 0.46, 0.15, 0.0], "limiting_hop_bows_by_Å": 0.0}}, "ground_state": {"method": "r²SCAN", "program": "dft", "energy_above_hull_meV_per_atom": 0, "magnetic_order": "none"}, "notes_on_the_results": {"notes": ["As the potential relaxes it in this supercell, without DFT, the interstitial is at (0.25, 0.25, 0.25), with 4 S at 2.30 Å and 4 Mg at 2.71 Å.", "For the interstitial, DFT's energy is that of a structure which the potential relaxed and DFT didn't, since DFT's forces on it were already small.", "The barrier isn't corrected for the strain between the defect and its periodic copies, which is often worth 0.1 eV. The potential's correction, from a cell of 324 atoms (19.1 Å), wasn't applied, since its energies, on structures that it relaxed and DFT didn't, shift there against each other by up to 0.17 eV, which is more than strain would explain, so the cell's size may matter more than usual. By a sum over point charges, the charge's interaction with its copies makes the barrier too high by about 0.6 eV divided by the static permittivity, which wasn't calculated.", "For comparison, r²SCAN by the DFT code puts the limiting saddle 0.57 eV above the same form of the interstitial, in the same supercell, where HSE06 has 0.51. The semilocal functional's forces were already small for the interstitial, which it left as the potential had relaxed it.", "On the interstitial as the potential had relaxed it, HSE06 found forces of 0.02 eV/Å (rms), so small that the gain from relaxing was only estimated. On the saddle as r²SCAN had relaxed it, HSE06 found forces of 0.02 eV/Å (rms), so small that the gain from relaxing was only estimated.", "The potential's own barrier has no value, since the top of a hop that may decide the barrier changes from 0.63 to 0.45 eV between supercells of 54 and 324 atoms. Taken as they stand, its energies give 0.63 eV in this supercell.", "The search follows a limited number of forms and hops, and can miss a lower path. Of 5 candidate hops, 2 were followed to a saddle, and 1 of those proved to be several hops in a row.", "The remaining notes are on the crystal's structure and ground state.", "Learned potentials relaxed some other structures of this formula and put them higher, and DFT didn't calculate them, so one may still be lower."]}, "run_times": {"this_property": ["HSE06 single point, 3 runs: from 7 s (2 atoms, 5×5×5 k-mesh) to 20 s (55 atoms, 1 k-point, charged cell) on 16 vCPUs, summing to 45 s.", "r²SCAN single point, 4 runs: from 4 s (2 atoms, 5×5×5 k-mesh) to 14 s (55 atoms, 1 k-point, charged cell) on 4 vCPUs (AMD EPYC), summing to 34 s.", "The learned potential PET-MAD, relaxations and nudged elastic bands for an interstitial's hops (55 atoms, at least 2 paths, minima and saddles relaxed again with 325 atoms): 3.4 min on 16 vCPUs (AMD EPYC).", "The learned potential PET-MAD, finite-difference Hessian to precondition DFT's steps, 2 runs (55 atoms): 46 to 49 s each on 4 vCPUs (AMD EPYC).", "Together these used 75 vCPU-minutes."]}}